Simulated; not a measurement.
{"formula": "Rb2CuTaTe4", "space_group": "Fddd", "property": "relaxed structure and formation energy", "method": {"name": "r²SCAN+rVV10", "program": "dft"}, "notes": ["A learned potential took the relaxation's first steps, and DFT finished it. No distortion of lower symmetry was looked for, except any that an order of spins or orbitals brings, so the crystal may be unstable against one.", "The values with spin–orbit coupling rest on a further run, with no atom moved. All the others leave it out.", "The hull is built from a list of measured and predicted phases of these elements, in the same method. Most of those were relaxed by a learned potential and then loosely by DFT, which in a few left the potential's cell as it was.", "In our tests the cohesive energies of 22 transition metals missed by 0.4 eV per atom on average, and a compound carries its elements' errors in proportion.", "The formation energy is relative to bcc Rb, fcc Cu, bcc Ta and trigonal Te.", "Our list of phases has no other structure of this formula, so none was compared.", "r²SCAN+rVV10 puts Cu's and Ag's filled d levels too high, so such a compound's gap is typically 0.6 to 1.1 eV too narrow, and can close."], "values": {"formation_energy_eV_per_atom": -0.745, "energy_above_hull_meV_per_atom": 7, "cohesive_energy_eV_per_atom": 3.76, "band_gap_eV": 1.11, "gap_is_direct": false, "least_direct_gap_eV": 1.43, "density_g_per_cm3": 5.33, "volume_Å3_per_atom": 36.08, "magnetic_order": "none", "formation_energy_with_spin_orbit_eV_per_atom": -0.742, "band_gap_with_spin_orbit_eV": 1.08, "least_direct_gap_with_spin_orbit_eV": 1.4, "dimensions_of_bonding": 3, "is_polar": false, "nearest_neighbours_Å": {"Cu–Te": 2.6, "Ta–Te": 2.62, "Rb–Te": 3.71}, "neighbours": {"Rb": "8 Te at 3.71 to 3.95 Å", "Cu": "4 Te at 2.60 Å and 2 Ta at 3.00 Å [CuTe₄ tetrahedron]", "Ta": "4 Te at 2.62 Å and 2 Cu at 3.00 Å [TaTe₄ tetrahedron]", "Te": "1 Cu at 2.60 Å, 1 Ta at 2.62 Å (Cu–Te–Ta 70°) and 4 Rb at 3.71 to 3.95 Å"}, "lowest_mixture_of_other_formulas": [{"formula": "Rb3TaTe4", "space_group": "Pnma", "share_of_atoms": 0.5, "formation_energy_eV_per_atom": -0.977, "structure_is_by_analogy": true}, {"formula": "RbCu2TaTe4", "space_group": "Ama2", "share_of_atoms": 0.5, "formation_energy_eV_per_atom": -0.527, "structure_is_from": "the Materials Project"}], "energy_above_that_mixture_meV_per_atom": 7}, "structure": {"origin_choice": 2, "cell": {"a": 6.006, "b": 14.703, "c": 26.145}, "sites": [["Rb", "16g", 0.125, 0.125, 0.3069], ["Cu", "8a", 0.125, 0.125, 0.125], ["Ta", "8b", 0.125, 0.125, 0.625], ["Te", "32h", 0.127, 0.273, 0.817]], "relaxed_in": "r²SCAN+rVV10", "before_relaxation": {"source": "a calculated one from the Alexandria database", "space_group": "Fddd", "origin_choice": 2, "cell": {"a": 6.069, "b": 15.189, "c": 26.865}, "sites": [["Rb", "16g", 0.125, 0.125, 0.3076], ["Cu", "8a", 0.125, 0.125, 0.125], ["Ta", "8b", 0.125, 0.125, 0.625], ["Te", "32h", 0.1248, 0.2753, 0.8178]]}}, "notes_on_the_results": {"notes": ["Through its 4 Te, Cu shares edges with 2 Ta. Through its 4 Te, Ta shares edges with 2 Cu. That count leaves out Rb.", "The relaxed crystal is itself among the listed phases, one from Alexandria.", "No moments survive from a start with parallel spins.", "The band gap is indirect, from a point near k = (0.56, 0, 0) to Γ. The least direct gap lies at a point near k = (0.57, 0, 0). Here k is in the reciprocal axes of the conventional cell."], "on_the_method": {"known_error": "On compounds with a large volume per atom in our tests, it missed measured formation enthalpies by 0.06 eV per atom and volumes by 1.7% on average. Its competing phases and elements may have used any of our builds. Put on one zero, their energies agreed within 0.13 meV per atom in nine of ten, but about one magnetic run in fifty ended in another state."}}, "run_times": {"relaxation_and_ground_state": ["The learned potential PET-MAD, first guess at the structure, which DFT may not use (16 atoms): 11 s on 4 vCPUs (Intel Xeon).", "r²SCAN+rVV10 single point, 2 runs (16 atoms): 8 s (15 k-points) and 22 s (20 k-points, spin-polarised) on 4 vCPUs.", "r²SCAN+rVV10 relaxation (16 atoms, 20 k-points, 7 steps): 84 s on 4 vCPUs (Intel Xeon Platinum 8375C).", "r²SCAN+rVV10 relaxation (16 atoms, 80 k-points, 2 steps): 13 s on 16 vCPUs (Intel Xeon).", "r²SCAN+rVV10 single point with band energies, 2 runs (16 atoms, 20 k-points): 32 s (bands at 12 k-points) and 35 s (bands at 45 k-points) on 4 vCPUs (Intel Xeon).", "r²SCAN+rVV10+SOC single point with band energies (16 atoms, 15 k-points, bands at 10 k-points): 18 s on 16 vCPUs (AMD EPYC).", "Together these used 21 vCPU-minutes."]}}